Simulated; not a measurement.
{"formula": "MnFeSb", "space_group": "Pnma", "property": "plasma frequency and Fermi velocity", "method": {"name": "r²SCAN", "program": "The DFT code and BoltzTraP2 26.3.1", "known_error": "In our tests on 28 metals, its plasma frequencies missed the measured ones by 13% in the median and were mostly too high, most of all in the magnets Fe and FeSn, at 1.7 and 2.6 times the measured."}, "notes": ["BoltzTraP2 interpolated the bands from 1860 irreducible k-points. The sums over the Fermi surface are at 300 K, without spin–orbit coupling, averaged over magnetic domains. The plasma frequency is Drude's, unscreened. All electrons are taken to have one mean free path λ, which isn't calculated. Correlations that make electrons heavier are left out.", "These are the figures of the magnetic order that is given, and can change much with that order.", "The remaining notes are on the crystal's structure and ground state.", "r²SCAN puts the magnetic metals Cr, Fe and Co too low in energy beside many of their compounds, so one that has been made can seem unstable, most of all where that element is among its competing phases.", "A non-collinear magnetic order, of which none was calculated, may be lower.", "r²SCAN can give a metal moments that are too large, or that the real one lacks, and can choose the wrong order.", "r²SCAN's large moments on Mn made several metals' volumes over 5% too large in our tests."], "caution": "The crystal's structure or ground state is in some doubt; see the notes after the results.", "values": {"plasma_frequency_eV": 2.55, "rms_fermi_velocity_1e5_m_per_s": 3.77, "resistivity_times_mean_free_path_1e-16_ohm_m2": 31.0, "lowest_plasma_frequency_eV": 1.61, "highest_plasma_frequency_eV": 3.19, "resistivity_times_mean_free_path_along_best_axis_1e-16_ohm_m2": 20.5, "resistivity_times_mean_free_path_along_worst_axis_1e-16_ohm_m2": 62.8, "spin_polarisation_of_current_percent": 65}, "structure": {"cell": {"a": 8.297, "b": 3.904, "c": 6.585}, "sites": [["Mn", "4c", 0.1057, 0.25, 0.1873], ["Fe", "4c", 0.4094, 0.25, 0.0026], ["Sb", "4c", 0.1475, 0.25, 0.7719]], "relaxed_in": "r²SCAN", "starting_structure": "a calculated one from the Alexandria database"}, "ground_state": {"method": "r²SCAN", "program": "dft", "energy_above_hull_meV_per_atom": 119, "magnetic_order": "ferrimagnetic"}, "notes_on_the_results": {"notes": ["The plasma frequency is 3.19 eV along b, 2.58 along a and 1.61 along c, with a root mean square of 2.55.", "The resistivity times λ is 20.5 × 10⁻¹⁶ Ω m² along b, 30.9 along a and 62.8 along c, with a harmonic mean of 31.0.", "The mean plasma frequency is 2.31 eV for the majority spin and 1.06 eV for the minority spin, which add in squares. In these sums the two spins have 0.20 and 0.11 states per eV and atom, with root-mean-square velocities of 4.31 and 2.59 × 10⁵ m/s. With one relaxation time, the current's spin polarisation is 65%, in favour of the majority spin.", "The remaining notes are on the crystal's structure and ground state.", "In its magnetic order, a distortion shifts atoms by up to 0.03 Å, which is averaged out in the structure that is given."]}, "run_times": {"this_property": ["r²SCAN single point with band energies, 12 runs (12 atoms, 420 k-points, spin-polarised): from 18 s (bands at 95 k-points) to 1.7 min (bands at 372 k-points) on 16 vCPUs, summing to 13 min.", "BoltzTraP2, band interpolation and Boltzmann transport, 4 runs (12 atoms): from 3 s (10 bands, 95 irreducible k-points) to 15 s (11 bands, 1,860 irreducible k-points) on 4 vCPUs (Intel Xeon), summing to 25 s.", "Together these used 3.5 vCPU-hours."]}}